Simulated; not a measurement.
{"formula": "ScTiGa2", "space_group": "P4/mmm", "property": "relaxed structure and formation energy", "method": {"name": "r²SCAN", "program": "dft", "known_error": "On alloys and other crystals with few anions or none in our tests, it missed measured formation enthalpies by 0.05 eV per atom and volumes by 1.5% on average. Its competing phases and elements may have used any of our builds. Put on one zero, their energies agreed within 0.13 meV per atom in nine of ten, but about one magnetic run in fifty ended in another state."}, "notes": ["A learned potential took the relaxation's first steps, and DFT finished it. No distortion of lower symmetry was looked for, except any that an order of spins or orbitals brings, so the crystal may be unstable against one.", "The hull is built from a list of measured and predicted phases of these elements, in the same method. Most of those were relaxed by a learned potential and then loosely by DFT, which in a few left the potential's cell as it was.", "In our tests the cohesive energies of 22 transition metals missed by 0.4 eV per atom on average, and a compound carries its elements' errors in proportion.", "The states at the Fermi level are averaged over about 0.1 eV.", "The formation energy is relative to hcp Sc (ferromagnetic in r²SCAN, unlike the real metal; the moments lower that metal by about 40 meV per Sc atom), ω-Ti (lower in r²SCAN than its usual form) and α-Ga.", "Our list of phases has no other structure of this formula, so none was compared.", "r²SCAN can give a metal moments that are too large, or that the real one lacks, and can choose the wrong order."], "values": {"formation_energy_eV_per_atom": -0.557, "energy_above_hull_meV_per_atom": 48, "cohesive_energy_eV_per_atom": 4.15, "band_gap_eV": 0.0, "states_at_fermi_level_per_eV_per_atom": 0.36, "unenhanced_sommerfeld_coefficient_mJ_per_K2_per_mol_of_atoms": 0.84, "density_g_per_cm3": 5.61, "volume_Å3_per_atom": 17.18, "magnetic_order": "antiferromagnetic", "kind_of_order_is_decided_in_this_method": true, "net_moment_μB_per_formula_unit": 0.0, "dimensions_of_bonding": 3, "is_polar": false, "nearest_neighbours_Å": {"Ga–Ga": 2.89, "Sc–Ti": 2.89}, "neighbours": {"Sc": "4 Ti at 2.89 Å and 8 Ga at 2.90 Å [cuboctahedron]", "Ti": "4 Sc at 2.89 Å and 8 Ga at 2.90 Å [cuboctahedron]", "Ga": "4 Ga at 2.89 Å, 4 Sc at 2.90 Å and 4 Ti at 2.90 Å [cuboctahedron]"}, "lowest_mixture_of_other_formulas": [{"formula": "ScGa", "space_group": "Cmcm", "share_of_atoms": 0.5, "formation_energy_eV_per_atom": -0.683, "structure_is_from": "the Materials Project"}, {"formula": "TiGa", "space_group": "P4/mmm", "share_of_atoms": 0.5, "formation_energy_eV_per_atom": -0.527, "structure_is_from": "the Materials Project"}], "energy_above_that_mixture_meV_per_atom": 48}, "structure": {"cell": {"a": 4.094, "c": 4.1}, "sites": [["Sc", "1a", 0, 0, 0], ["Ti", "1c", 0.5, 0.5, 0], ["Ga", "2e", 0, 0.5, 0.5]], "relaxed_in": "r²SCAN", "before_relaxation": {"source": "a calculated one from the Alexandria database", "space_group": "P4/mmm", "cell": {"a": 4.168, "c": 3.989}, "sites": [["Sc", "1a", 0, 0, 0], ["Ti", "1c", 0.5, 0.5, 0], ["Ga", "2e", 0, 0.5, 0.5]]}}, "run_times": {"relaxation_and_ground_state": ["The learned potential PET-MAD, first guess at the structure, which DFT may not use (4 atoms): 12 s on 4 vCPUs (Intel Xeon).", "r²SCAN single point, 11 runs: from 6 s (4 atoms, 640 k-points, light settings) to 22 s (8 atoms, 384 k-points, spin-polarised, light settings) on 4 vCPUs, summing to 1.9 min.", "r²SCAN relaxation (4 atoms, 588 k-points, spin-polarised, 5 steps): 20 s on 4 vCPUs (Intel Xeon).", "r²SCAN relaxation, 2 runs (spin-polarised): 14 s (4 atoms, 3,168 k-points, 4 steps) and 22 s (8 atoms, 294 k-points, 5 steps) on 16 vCPUs (Intel Xeon).", "r²SCAN single point (4 atoms, 640 k-points, spin-polarised, light settings): 15 s on 4 vCPUs (Intel Xeon).", "r²SCAN single point with band energies (8 atoms, 648 k-points, bands at 160 k-points, spin-polarised): 8 s on 16 vCPUs (AMD EPYC).", "Together these used 22 vCPU-minutes."]}}